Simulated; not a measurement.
{"formula": "Ca9CdO10", "space_group": "C2/m", "property": "orbital make-up of the electronic states", "method": {"name": "r²SCAN, with Löwdin's projections of the states", "program": "our DFT code", "known_error": "In our tests on 61 crystals, our DFT code and VASP agreed within 0.05 eV on a centre and 1 point on a share nine times in ten, but another choice of orbitals often changes a share by 10 to 60% of itself, and typically moves a centre by 0.1 eV, or by 0.3 for an early metal's d and 0.7 for a metal's p."}, "notes": ["Our DFT code projects the states on free atoms' orbitals, made orthogonal by Löwdin's method, and our own script averages over energy, so counts and shares are approximate.", "A shell's centre is the mean energy of the middle 80% of its filled states, over all its element's atoms, and its marks are the means around their 10% and 90% points. Its count includes its share of the bonds, so a formally empty shell has one too.", "What a shell has below the lowest energy that is counted, as in the 2s bands of N, O and F, is left out, so its count can be short.", "In our tests against measurement (in arXiv:1505.05245 and arXiv:2007.11150), r²SCAN put the d states of Zn and Cd 1.6 to 3.2 eV too high.", "Energies are from the valence-band top, and states are counted down to −12 eV, or −17 for Cd 4d. A shell may have gaps between its marks, so its centre is a mean and needn't be a level. Weight in a distant band can pull a mark far out, and the centre too.", "The shares of the highest filled and the lowest empty state are means over any states that are degenerate with them. Those within 0.3 eV can differ, since a flatter band nearby can outweigh that state.", "The empty d shell of Ca is projected on for the shares, and not for the counts.", "The d shell of Ca is wide enough to take in part of the neighbours' states, so its weight in the filled states can be too high.", "The remaining notes are on the crystal's structure and ground state.", "The gap in r²SCAN is typically 20 to 30% too narrow, by our tests."], "caution": "Some of these results are doubtful; see the notes after them.", "structure": {"cell": {"a": 5.859, "b": 16.909, "c": 5.859, "beta": 109.48}, "sites": [["Ca", "2a", 0, 0, 0], ["Ca", "4g", 0, 0.2006, 0], ["Ca", "4g", 0, 0.4008, 0], ["Ca", "4h", 0, 0.0994, 0.5], ["Ca", "4h", 0, 0.301, 0.5], ["Cd", "2d", 0, 0.5, 0.5], ["O", "4i", 0.2477, 0, 0.7522], ["O", "8j", 0.2481, 0.1006, 0.248], ["O", "8j", 0.2501, 0.1998, 0.75]], "relaxed_in": "r²SCAN", "starting_structure": "a guess, made by putting other elements into another crystal's structure, and relaxing or resizing it with learned potentials"}, "values": {"filled_shells": {"Cd 4d": {"electrons_per_atom": 10.0, "centre_eV": -6.37, "lower_mark_eV": -6.4, "upper_mark_eV": -5.9}, "O 2p": {"electrons_per_atom": 5.4, "centre_eV": -1.09, "lower_mark_eV": -2.1, "upper_mark_eV": -0.3}}, "shares_within_0.3_eV_of_the_valence_band_top_percent": {"O 2p": 90, "Ca 3d": 4, "Cd 4d": 4, "the rest": 2}, "shares_within_0.3_eV_of_the_conduction_band_bottom_percent": {"O 2p": 15, "Ca 3d": 3, "the rest": 83}, "shares_of_the_highest_filled_state_percent": {"O 2p": 92, "Cd 4d": 4, "Ca 3d": 3, "the rest": 2}, "shares_of_the_lowest_empty_state_percent": {"O 2p": 11, "Ca 3d": 2, "the rest": 87}}, "ground_state": {"method": "r²SCAN", "program": "our DFT code", "energy_above_hull_meV_per_atom": 0, "magnetic_order": "none"}, "notes_on_the_results": {"notes": ["The rest of the states lies in shells that aren't named, such as most elements' outer s, or in no orbital, as between the atoms. At the conduction-band bottom it is so large that the named shells are a poor description. Most metals' empty p shells aren't projected on, so their neighbours' counts and shares take in part of that weight."]}, "run_times": {"this_property": ["Our DFT code, r²SCAN single point with density of states, 2 runs (20 atoms, 5×5×5 k-mesh, 1,210-point k-mesh for the density of states): 79 to 97 s each on 16 vCPUs (Intel Xeon).", "Of these, the runs added for the analysis of the shells (methods run: r²SCAN) used 26 vCPU-minutes.", "Of these, the runs added for the analysis of the band edges (methods run: r²SCAN) used 21 vCPU-minutes.", "A calculation may also rest on runs that weren't added for it."]}}